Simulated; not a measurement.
{"formula": "TiIrCuGa", "space_group": "F-43m", "property": "plasma frequency and Fermi velocity", "method": {"name": "r²SCAN", "program": "The DFT code and BoltzTraP2 26.3.1", "known_error": "In our tests on 28 metals, its plasma frequencies missed the measured ones by 13% in the median and were mostly too high, most of all in the magnets Fe and FeSn, at 1.7 and 2.6 times the measured."}, "notes": ["BoltzTraP2 interpolated the bands from 120 irreducible k-points. The sums over the Fermi surface are at 300 K, without spin–orbit coupling. The plasma frequency is Drude's, unscreened. All electrons are taken to have one mean free path λ, which isn't calculated. Correlations that make electrons heavier are left out."], "structure": {"cell": {"a": 6.067}, "sites": [["Ti", "4a", 0, 0, 0], ["Ir", "4c", 0.25, 0.25, 0.25], ["Cu", "4d", 0.75, 0.75, 0.75], ["Ga", "4b", 0.5, 0.5, 0.5]], "relaxed_in": "r²SCAN", "starting_structure": "a calculated one from the Open Quantum Materials Database"}, "values": {"plasma_frequency_eV": 4.07, "rms_fermi_velocity_1e5_m_per_s": 3.33, "resistivity_times_mean_free_path_1e-16_ohm_m2": 10.5}, "ground_state": {"method": "r²SCAN", "program": "dft", "energy_above_hull_meV_per_atom": 89, "magnetic_order": "none"}, "notes_on_the_results": {"notes": ["On their own k-mesh, these sums have 0.80 states per eV and atom at the Fermi level."]}, "run_times": {"this_property": ["r²SCAN single point with band energies, 3 runs (4 atoms, 9×9×9 k-mesh): from 14 s (bands at 56 k-points) to 18 s (bands at 320 k-points) on 4 vCPUs (Intel Xeon), summing to 49 s.", "BoltzTraP2, band interpolation and Boltzmann transport, 2 runs (4 atoms, 3 bands): 5 s (56 irreducible k-points) and 5 s (120 irreducible k-points) on 4 vCPUs (Intel Xeon).", "Together these used 3.9 vCPU-minutes."]}}